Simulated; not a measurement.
{"formula": "Be2SnGeP4", "space_group": "I-4", "property": "surface energy and band edges", "of": {"face": "(0 0 1)", "terminations": ["half a plane of P, with BeSn at 1.39 Å beneath it as cut", "half a plane of P, with BeGe at 1.28 Å beneath it as cut"]}, "method": {"name": "r²SCAN on a slab, with HSE06 for the band edges that are marked so", "program": "dft", "known_error": "In our tests on ten faces, ionisation energies were on average 0.4 eV off in HSE06 and 0.8 in r²SCAN, and up to 1.1 and 1.7 too low (MgO), and seven faces' affinities 0.3 and 0.4 eV off on average, and up to 0.9 and 1.2; the surface energy is untested."}, "notes": ["The band edges are the crystal's own, and leave out the face's states in the gap, which either side may hold.", "The cut leaves half of one plane on each side, and a face that ends in a whole plane can have very different values.", "The cut breaks 7.1 Be–P (2.18 to 2.20 Å), 3.6 Ge–P (2.35 Å) and 3.6 Sn–P (2.49 Å) bonds per nm², for the two new faces together.", "The slab's two sides differ, so its energy and stress are their means, and any pair of numbers is in the order of the terminations.", "The slab is bare and stoichiometric. A learned potential (PET-OMat) chose its cut and starting positions, from which r²SCAN relaxed it, with its middle held. A reconstruction may have been missed.", "The values leave out spin–orbit coupling.", "The remaining notes are on the crystal's structure and ground state.", "The gap in r²SCAN is typically 20 to 30% too narrow, by our tests."], "caution": "Some of these results are doubtful; see the notes after them.", "values": {"mean_surface_energy_J_per_m2": 1.14, "ionisation_energy_eV": [4.63, 5.65], "electron_affinity_eV": [3.46, 4.49], "ionisation_energy_hse06_eV": [4.76, 5.94], "electron_affinity_hse06_eV": [3.13, 4.31], "empty_surface_states_below_conduction_bottom_eV": 0.96, "mean_tensile_surface_stress_averaged_over_directions_N_per_m": 1.1, "outer_atoms_move_out_from_slab_middle_A": [{"P": {"least": -0.52, "greatest": -0.38}}, {"P": -0.07}]}, "structure": {"cell": {"a": 5.298, "c": 10.646}, "sites": [["Be", "2a", 0, 0, 0], ["Be", "2c", 0, 0.5, 0.25], ["Sn", "2b", 0, 0, 0.5], ["Ge", "2d", 0, 0.5, 0.75], ["P", "8g", 0.2121, 0.235, 0.1302]], "relaxed_in": "r²SCAN", "starting_structure": "a calculated one from the Open Quantum Materials Database", "slab": {"atoms": 64, "thickness_A": 21.3, "surface_cell": {"a": 5.3, "b": 10.6, "gamma": 90.0}}}, "ground_state": {"method": "r²SCAN", "program": "dft", "energy_above_hull_meV_per_atom": 15, "magnetic_order": "none"}, "notes_on_the_results": {"notes": ["Relaxing forms new P–P bonds of 2.07 Å.", "It moves P atoms by up to 1.1 Å, so the values are of a face that has rearranged, and may no longer end as it was cut.", "The slab has a gap of at most 0.2 eV, because its faces have states of their own or charge passes between them. Moments or a larger reconstruction could widen the gap and lower the energy.", "Another cut of this face gives 1.15 J/m², as the mean of its two sides."]}, "run_times": {"this_property": ["The learned potential PET-OMat, first guess at the structure, which DFT may not use (8 atoms): 9 s on 4 vCPUs (Intel Xeon).", "The learned potential PET-OMat, screening and relaxations of candidate slabs, 3 runs (at most 128 atoms): from 60 s (1 face) to 4.5 min (14 faces) on 16 vCPUs, summing to 6.8 min.", "r²SCAN single point, 35 runs: from 11 s (16 atoms, 72 k-points) to 4.8 min (80 atoms, 54 k-points, cell with vacuum) on 16 vCPUs, summing to 39 min.", "r²SCAN single point, 8 runs: from 10 s (8 atoms, 112 k-points) to 2.0 min (48 atoms, 18 k-points, cell with vacuum) on 4 vCPUs, summing to 4.9 min.", "r²SCAN relaxation in a fixed cell (24 atoms, 9 k-points, cell with vacuum, 5 steps): 38 s on 4 vCPUs (Intel Xeon 6975P-C).", "r²SCAN relaxation in a fixed cell, 12 runs (cell with vacuum): from 21 s (24 atoms, 12 k-points, 6 steps) to 3.0 min (80 atoms, 24 k-points, 6 steps) on 16 vCPUs (AMD EPYC), summing to 15 min.", "r²SCAN relaxation in a fixed cell (48 atoms, 8 k-points, cell with vacuum, 10 steps): 6 s on one H100 GPU.", "r²SCAN single point with band energies, 4 runs (cell with vacuum): from 82 s (40 atoms, 25 k-points, bands at 20 k-points) to 3.6 min (64 atoms, 18 k-points, bands at 22 k-points) on 16 vCPUs (AMD EPYC), summing to 9.0 min.", "r²SCAN single point with band energies, 2 runs (8 atoms, bands at 1 k-point): 8 s (5×5×5 k-mesh) and 8 s (4×4×4 k-mesh) on 4 vCPUs (AMD EPYC).", "HSE06 single point with band energies, 2 runs (8 atoms, 5×5×5 k-mesh): 11 s (bands at 1 k-point) and 20 s (bands at 3 k-points) on 16 vCPUs (AMD EPYC).", "HSE06 single point, 6 runs (cell with vacuum): from 3.3 min (24 atoms, 9 k-points) to 34 min (48 atoms, 12 k-points) on 16 vCPUs (AMD EPYC), summing to 82 min.", "Together these used 41 vCPU-hours and 6 s of an H100.", "These runs were for 7 cuts of its faces together."]}}